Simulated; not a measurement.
{"subject": "A step of wet etching: the Si–O bond of Si(OSiH₃)₂(SiH₃)–OSiH₃, attacked in water by F⁻, with 3 further water molecules", "context": "The cluster is a free molecule that stands for one site of silicon's native oxide, with no lattice to hold it. The etchant is met in ammonium fluoride and buffered HF. Clusters and etchants are crossed systematically, so this needn't be a workable etch, and one step's rate isn't a film's etch rate.", "cluster_smiles": "[SiH3]O[Si:1]([SiH3])(O[SiH3])[O:2][SiH3]", "etchant_smiles": "[F-:3]", "numbered_atoms": "1 is the centre, 2 leaves it, and 3 or an atom like it attacks. Protons on N, O, S and halogens are free to move, so the names are of the starting forms.", "total_charge": -1, "method": {"search": "A learned potential (OrbMol-v2), with a correction for the solvent that we fitted to DFT, searched at random for the complexes, intermediates and saddles, with protons passing directly or by way of the other molecules. It kept only paths on which the named etchant breaks the named bond, though a water may bind the centre too, and which leave the cluster's other bonds whole. So an attack by another of the molecules, on another bond or on a capping group may be faster. Most of that search ran on a quicker network that we taught to copy the potential, which then refined the lowest. All structures are closed shells, so no path by way of radicals, or of the solid's own electrons and holes, was searched.", "structures_and_vibrations": "B3LYP-D4 in PySCF, in a C-PCM continuum of water with SMD's radii (but at least 2 Å for metals), then converged the lowest candidates, followed each saddle downhill to both its ends by relaxations in short steps, and gave the vibrations, by differences of its forces. Its basis is def2-SVP on H to F, and def2-TZVP on heavier atoms without the main groups' f functions, with diffuse functions on N, chalcogens and halogens. Every structure, vibration and energy here is from DFT or beyond. ", "energies": "Final energies are single points by PySCF, in the def2-TZVPD basis with density fitting, in SMD's continuum of water at 25 °C, with SMD18's radii for Br and I and at least 2 Å for each metal. Elements past Kr have def2's scalar-relativistic core potentials, and there is no other relativity, no spin–orbit coupling and no counterpoise correction. The second continuum is C-PCM, with 1.2 times the van der Waals radii (1.32 Å for H, and at least 2.4 Å for metals) and no surface tensions. The values in a vacuum are on the same structures. There most ions with two or more negative charges don't bind their last electrons, which only the basis holds in. CCSD(T) is a composite estimate of its basis limit in a vacuum, with ωB97M-V's solvation energy added: Hartree–Fock in quadruple zeta, MP2's correlation extrapolated from triple and quadruple zeta (both by PySCF), and Psi4's DLPNO-CCSD(T) less its local MP2 in triple zeta, with its normal cut-offs, but for a tight one on pairs and looser ones on triples. The bases are jun-cc-pV(n+d)Z for H, B to F and Al to Cl, cc-pwCVnZ for the d block, and aug-cc-pwCVnZ less its highest diffuse shell for the heavier p block, with core potentials from Cu on. The d block's outer cores and the heavier p block's d shells are correlated, and other cores are frozen. On 14 small reactions of ours, the local approximation was 0.014 eV (0.6% of their mean size) from canonical CCSD(T) on average, and at most 0.04 eV (3%), and bound every complex a little too weakly.", "charges_and_bond_orders": "Charges, Wiberg's bond orders (both in intrinsic atomic orbitals) and frontier levels are ωB97M-V's in SMD. Atoms are numbered by their lines in that point's own structure, and angles are in degrees.", "free_energies": "A free energy adds to each method's energy the zero-point and thermal terms of a rigid rotor and harmonic oscillator, with Grimme's free-rotor entropy for soft modes, at 1 mol/L. Each state is the lowest arrangement that was found for it, with no symmetry number or entropy of conformers, so values are for one bond. Changes of conformer and of hydrogen bonds, the moves of protons away from an intermediate's centre or within the reactants' and products' complexes, and a metal's uptake of water are all taken to be fast.", "barriers_and_rates": "The barrier is the largest rise in free energy along the path, from the separate reactants, their complex, or any intermediate that is reached before that rise's top. B3LYP-D4, with estimated thermal terms, judges which minima off the path are so reached. But where such a minimum seemed deep enough to raise the barrier, and its way in lay within about 30 kJ/mol of that top, ωB97M-V at 25 °C settles it for all methods. Every method's barrier is along the path that is lowest by ωB97M-V, which needn't be its own lowest. Rates are Eyring's, with no tunnelling or recrossing. The continuum is that of pure water at 25 °C at every temperature, which is a rough stand-in for a hot or concentrated bath, and its own entropy is counted in the energy. Bringing molecules together costs a gas's entropy here, so a barrier from the separate reactants probably grows too fast with temperature, by roughly 15 kJ/mol in 100 K, and these rates give no reliable activation energy."}, "known_errors": "These calculations missed their check against measurements, in every method. On 31 measured rates of molecules in water, ωB97M-V's barriers are 13 kJ/mol (17%) off on average, which is over a hundredfold in rate. It orders 49 of 53 clearly different pairs of molecules' rates rightly, but its differences are about as far off as the measured ones are large. Against 19 etch rates of Si, Ge and their compounds, each taken as one site's barrier, it's 27 kJ/mol (30%) off, and orders only 16 of 21 clear pairs rightly, so it doesn't predict selectivities. Its 22 activation energies are 30 kJ/mol (51%) too low on average. No molecule tested an oxidation, fluoride's attack on Si, or any bond of Si or Ge but Si–O, and nothing tested HfO₂, ZrO₂, a low-k film or any III–V compound but AlN. For Si–O bonds, ωB97M-V's barriers are 13 kJ/mol (19%) too high on average for four methylsiloxanes with H₃O⁺ and OH⁻, but 30 (30%) too low against six etch rates of silica. In our own tests, three new searches in place of the one, with an earlier and less thorough way of following them up, moved 102 barriers by 4 kJ/mol (6%) on average, 13 of them by over 10, and by at most 26. Converging and vibrating the structures again in a triple-zeta basis on every atom moved 21 smaller cases' barriers by 1.2 kJ/mol (1.4%) on average, and by at most 4. The forces leave out the grid's response. Adding it, on a finer grid, moved 34 structures' free energies by 0.3 kJ/mol on average (0.4% of a typical barrier), and by at most 3.", "separate_reactants": {"about": "The zero of every level is the cluster alone at 1 mol/L, and the etchant together with its waters at 1 mol/L, each in the continuum.", "cluster": {"centre": "Si3", "centre's_charge": 1.52, "centre's_neighbours": [{"atoms": "Si3–O7", "group": "O(Si), which leaves", "length_ang": 1.635, "bond_order": 0.73, "charge": -1.01, "hydrogen_bonds_accepted": 0}, {"atoms": "Si3–O2", "group": "O(Si)", "length_ang": 1.635, "bond_order": 0.73, "charge": -1.01, "hydrogen_bonds_accepted": 0, "angle_from_the_leaving_atom": 109}, {"atoms": "Si3–Si4", "group": "SiH₃", "length_ang": 2.328, "bond_order": 0.92, "charge": 0.35, "angle_from_the_leaving_atom": 110}, {"atoms": "Si3–O5", "group": "O(Si)", "length_ang": 1.635, "bond_order": 0.73, "charge": -1.01, "hydrogen_bonds_accepted": 0, "angle_from_the_leaving_atom": 109}], "highest_filled_eV": -10.285, "lowest_empty_eV": 0.799, "imaginary_modes_counted_as_real_per_cm": ["11i"]}, "etchant_with_its_waters": {"molecules": "F⁻ + 3 H₂O", "highest_filled_eV": -11.043, "imaginary_modes_counted_as_real_per_cm": ["44i"]}}, "mechanism": "associative: the centre takes a new group, and the bond breaks afterwards", "lowest_path_found": [{"point": "saddle 1", "what": "Between the two ends of its descents, Si3–F9 forms.", "unstable_mode_per_cm": "76i", "that_mode_mostly_changes": ["Si3–F9"], "free_energy_at_25_C_kJ_per_mol": {"ωB97M-V": 35.5, "PBE0-D3(BJ)": 46.1, "r²SCAN-D4": 34.2, "LC-ωPBE-D3(BJ)": 47.5, "ωB97M-V in C-PCM": 35.1}, "energy_without_thermal_terms_by_ωB97M-V_kJ_per_mol": -42.9, "centre": "Si3", "centre's_charge": 1.5, "centre's_neighbours": [{"atoms": "Si3–O7", "group": "O(Si), which leaves", "length_ang": 1.652, "bond_order": 0.71, "charge": -1.0, "hydrogen_bonds_accepted": 0}, {"atoms": "Si3–O2", "group": "O(Si)", "length_ang": 1.691, "bond_order": 0.63, "charge": -1.03, "hydrogen_bonds_accepted": 0, "angle_from_the_leaving_atom": 99}, {"atoms": "Si3–Si4", "group": "SiH₃", "length_ang": 2.323, "bond_order": 0.9, "charge": 0.34, "angle_from_the_leaving_atom": 119}, {"atoms": "Si3–O5", "group": "O(Si)", "length_ang": 1.653, "bond_order": 0.7, "charge": -1.01, "hydrogen_bonds_accepted": 0, "angle_from_the_leaving_atom": 113}, {"atoms": "Si3–F9", "group": "F", "length_ang": 2.226, "bond_order": 0.18, "charge": -0.64, "hydrogen_bonds_accepted": 2, "angle_from_the_leaving_atom": 82}]}, {"point": "intermediate 1", "what": "an adduct", "molecules": "Si₅H₁₂O₃F⁻ + 3 H₂O", "free_energy_at_25_C_kJ_per_mol": {"ωB97M-V": 28.2, "PBE0-D3(BJ)": 38.0, "r²SCAN-D4": 26.5, "LC-ωPBE-D3(BJ)": 39.4, "ωB97M-V in C-PCM": 24.5}, "energy_without_thermal_terms_by_ωB97M-V_kJ_per_mol": -56.2, "centre": "Si3", "centre's_charge": 1.53, "centre's_neighbours": [{"atoms": "Si3–O7", "group": "O(Si), which leaves", "length_ang": 1.676, "bond_order": 0.68, "charge": -1.0, "hydrogen_bonds_accepted": 0}, {"atoms": "Si3–O2", "group": "O(Si)", "length_ang": 1.687, "bond_order": 0.66, "charge": -0.99, "hydrogen_bonds_accepted": 1, "angle_from_the_leaving_atom": 116}, {"atoms": "Si3–Si4", "group": "SiH₃", "length_ang": 2.347, "bond_order": 0.87, "charge": 0.28, "angle_from_the_leaving_atom": 122}, {"atoms": "Si3–O5", "group": "O(Si)", "length_ang": 1.761, "bond_order": 0.53, "charge": -1.01, "hydrogen_bonds_accepted": 1, "angle_from_the_leaving_atom": 92}, {"atoms": "Si3–F9", "group": "F", "length_ang": 1.804, "bond_order": 0.41, "charge": -0.64, "hydrogen_bonds_accepted": 0, "angle_from_the_leaving_atom": 89}]}, {"point": "saddle 2", "what": "Between the two ends of its descents, Si3–O7 breaks.", "unstable_mode_per_cm": "63i", "that_mode_mostly_changes": ["Si3–O7"], "free_energy_at_25_C_kJ_per_mol": {"ωB97M-V": 68.5, "PBE0-D3(BJ)": 74.8, "r²SCAN-D4": 63.8, "LC-ωPBE-D3(BJ)": 79.2, "ωB97M-V in C-PCM": 67.7}, "energy_without_thermal_terms_by_ωB97M-V_kJ_per_mol": -15.8, "centre": "Si3", "centre's_charge": 1.55, "centre's_neighbours": [{"atoms": "Si3–O7", "group": "O(Si), which leaves", "length_ang": 2.5, "bond_order": 0.14, "charge": -1.03, "hydrogen_bonds_accepted": 2}, {"atoms": "Si3–O2", "group": "O(Si)", "length_ang": 1.633, "bond_order": 0.72, "charge": -1.0, "hydrogen_bonds_accepted": 0, "angle_from_the_leaving_atom": 81}, {"atoms": "Si3–Si4", "group": "SiH₃", "length_ang": 2.323, "bond_order": 0.91, "charge": 0.34, "angle_from_the_leaving_atom": 75}, {"atoms": "Si3–O5", "group": "O(Si)", "length_ang": 1.627, "bond_order": 0.74, "charge": -1.0, "hydrogen_bonds_accepted": 0, "angle_from_the_leaving_atom": 84}, {"atoms": "Si3–F9", "group": "F", "length_ang": 1.662, "bond_order": 0.55, "charge": -0.62, "hydrogen_bonds_accepted": 0, "angle_from_the_leaving_atom": 175}]}, {"point": "the products' complex", "molecules": "Si₄H₁₀O₃F⁻ + SiH₄O + 2 H₂O", "free_energy_at_25_C_kJ_per_mol": {"ωB97M-V": 36.8, "PBE0-D3(BJ)": 45.8, "r²SCAN-D4": 32.6, "LC-ωPBE-D3(BJ)": 50.5, "ωB97M-V in C-PCM": 30.8}, "energy_without_thermal_terms_by_ωB97M-V_kJ_per_mol": -47.5, "centre": "Si3", "centre's_charge": 1.55, "centre's_neighbours": [{"atoms": "Si3–O7", "group": "OH(Si), which leaves", "length_ang": 3.815, "bond_order": 0, "charge": -0.95, "hydrogen_bonds_accepted": 0}, {"atoms": "Si3–O2", "group": "O(Si)", "length_ang": 1.795, "bond_order": 0.5, "charge": -1.02, "hydrogen_bonds_accepted": 1}, {"atoms": "Si3–Si4", "group": "SiH₃", "length_ang": 2.349, "bond_order": 0.87, "charge": 0.27}, {"atoms": "Si3–O5", "group": "O(Si)", "length_ang": 1.683, "bond_order": 0.65, "charge": -1.01, "hydrogen_bonds_accepted": 0}, {"atoms": "Si3–F9", "group": "F", "length_ang": 1.758, "bond_order": 0.45, "charge": -0.64, "hydrogen_bonds_accepted": 0}, {"atoms": "Si3–O11", "group": "OH", "length_ang": 1.68, "bond_order": 0.7, "charge": -0.87, "hydrogen_bonds_accepted": 1}]}], "barrier": {"at_25_C_kJ_per_mol": {"ωB97M-V": 68.5, "PBE0-D3(BJ)": 74.8, "r²SCAN-D4": 63.8, "LC-ωPBE-D3(BJ)": 79.2, "ωB97M-V in C-PCM": 67.7}, "range_over_the_methods_kJ_per_mol": 15.4, "that_range_as_percent_of_ωB97M-V's_barrier": 22, "by_ωB97M-V_it_runs": "from the separate reactants to saddle 2", "its_parts_by_ωB97M-V_kJ_per_mol": {"energy_in_a_vacuum": -92.7, "the_continuum": 76.9, "zero_point_energy": 14.9, "thermal_enthalpy": -6.9, "minus_T_times_entropy": 76.3}, "the_same_rise_by_the_structures'_B3LYP-D4_kJ_per_mol": 84.6}, "rates": [{"celsius": 25, "barrier_by_ωB97M-V_kJ_per_mol": 68.5, "log10_of_the_rate_per_second_with_1_mol_per_L_of_etchant": {"ωB97M-V": 0.8, "PBE0-D3(BJ)": -0.3, "r²SCAN-D4": 1.6, "LC-ωPBE-D3(BJ)": -1.1, "ωB97M-V in C-PCM": 0.9}, "log10_of_the_dilute_rate_constant_from_the_separate_reactants_by_ωB97M-V_L_per_mol_s": 0.8}, {"celsius": 80, "barrier_by_ωB97M-V_kJ_per_mol": 81.3, "log10_of_the_rate_per_second_with_1_mol_per_L_of_etchant": {"ωB97M-V": 0.8, "PBE0-D3(BJ)": -0.1, "r²SCAN-D4": 1.5, "LC-ωPBE-D3(BJ)": -0.7, "ωB97M-V in C-PCM": 1.0}}], "no_reactants'_complex": "By ωB97M-V at 25 °C, the lowest that was found lies above both the separate reactants and a saddle or held point that leads on from it, so it's left out, and the path starts from the separate reactants.", "net_reaction": {"about": "That bond's reaction with the neutral reagent, between separate molecules in the continuum with no explicit water, each at 1 mol/L but for water, which is pure. Against eight measured equilibria, ωB97M-V's net reactions are 28 kJ/mol (109%) too favourable for the four in which HF replaces a borate's OH, and 6 (47%) off on average for the rest. Against the NBS tables (Wagman et al., J. Phys. Chem. Ref. Data 11, Suppl. 2, 1982), ωB97M-V in SMD hydrates a lone HF 14 kJ/mol (43%) too weakly, and a water 4 kJ/mol (16%) too strongly, which by itself makes the side with HF too high.", "smiles": "F + [SiH3]O[Si]([SiH3])(O[SiH3])O[SiH3] >> F[Si]([SiH3])(O[SiH3])O[SiH3] + O[SiH3]", "free_energy_at_25_C_kJ_per_mol": {"ωB97M-V": -27.3, "PBE0-D3(BJ)": -24.1, "r²SCAN-D4": -29.9, "LC-ωPBE-D3(BJ)": -22.3, "CCSD(T)": -25.4, "ωB97M-V in C-PCM": -24.5}, "energy_without_thermal_terms_by_ωB97M-V_kJ_per_mol": -21.3}, "starts_in_the_search": 9396, "series": ["Si(OSiH₃)₂R–OSiH₃, in which what changes is the group R on the centre", "Si(OSiH₃)₂(SiH₃)–OSiH₃ with each etchant"], "structures_ang": {"the separate cluster": ["Si -0.172 -2.527 1.183", "O -0.719 -0.987 0.946", "Si -0.663 0.333 -0.017", "Si -2.732 1.400 -0.045", "O -0.246 -0.140 -1.525", "Si 0.985 -0.308 -2.612", "O 0.492 1.341 0.549", "Si 1.853 1.470 1.474", "H -1.317 -3.462 1.093", "H 0.439 -2.609 2.529", "H 0.837 -2.865 0.150", "H -2.665 2.615 -0.897", "H -3.118 1.797 1.334", "H -3.767 0.484 -0.592", "H 2.266 0.104 -1.988", "H 0.702 0.543 -3.791", "H 1.062 -1.728 -3.026", "H 2.901 2.148 0.678", "H 2.318 0.120 1.874", "H 1.544 2.272 2.681"], "saddle 1": ["Si -3.039 -2.669 -0.337", "O -2.081 -1.767 0.639", "Si -0.891 -0.580 0.449", "Si -1.706 1.162 1.752", "O 0.427 -1.407 1.007", "Si 0.685 -2.934 1.563", "O -0.927 -0.446 -1.197", "Si -0.157 0.447 -2.349", "F 0.593 1.065 0.238", "O 3.123 0.413 0.188", "O 3.608 3.038 -0.730", "O 0.903 3.631 -0.170", "H -3.827 -3.588 0.521", "H -3.976 -1.814 -1.110", "H -2.240 -3.477 -1.293", "H -0.739 1.559 2.810", "H -2.981 0.810 2.444", "H -1.993 2.354 0.911", "H 2.135 -3.062 1.838", "H -0.073 -3.180 2.815", "H 0.290 -3.947 0.553", "H 1.306 0.226 -2.358", "H -0.466 1.891 -2.244", "H -0.698 -0.039 -3.645", "H 2.144 0.585 0.218", "H 3.232 -0.258 -0.502", "H 3.553 2.098 -0.446", "H 2.691 3.361 -0.588", "H 0.383 3.860 -0.955", "H 0.721 2.666 -0.022"], "intermediate 1": ["Si 0.247 2.089 -2.195", "O -0.015 0.993 -0.985", "Si 1.063 0.000 -0.151", "Si 1.971 -1.910 -1.169", "O -0.259 -0.871 0.620", "Si -0.643 -1.042 2.204", "O 1.608 0.575 1.326", "Si 2.860 1.530 1.798", "F 2.421 0.868 -0.962", "O -2.506 1.589 0.248", "O -1.995 -1.979 -1.134", "O -4.104 -0.734 0.115", "H -1.097 2.544 -2.631", "H 0.935 1.477 -3.356", "H 1.007 3.272 -1.727", "H 1.274 -3.192 -0.866", "H 3.396 -2.094 -0.765", "H 1.978 -1.770 -2.656", "H -1.856 -1.897 2.269", "H 0.436 -1.721 2.969", "H -0.954 0.245 2.875", "H 2.775 1.641 3.276", "H 4.173 0.936 1.446", "H 2.768 2.893 1.219", "H -3.084 0.796 0.236", "H -1.656 1.283 -0.128", "H -1.849 -1.539 -1.985", "H -1.322 -1.581 -0.524", "H -3.406 -1.252 -0.357", "H -4.168 -1.149 0.989"], "saddle 2": ["Si 0.291 -0.895 2.894", "O 0.274 -1.055 1.259", "Si -0.445 -1.698 -0.058", "Si -2.638 -1.107 -0.543", "O 0.593 -1.941 -1.287", "Si 2.043 -1.720 -2.025", "O -0.339 0.689 -0.794", "Si -0.509 1.277 -2.289", "F -0.645 -3.266 0.455", "O 1.095 2.879 2.143", "O -1.392 2.174 1.124", "O 2.106 1.165 0.160", "H -0.812 -0.006 3.330", "H 1.593 -0.310 3.284", "H 0.129 -2.221 3.541", "H -3.552 -2.275 -0.378", "H -2.785 -0.632 -1.940", "H -3.106 -0.051 0.388", "H 2.088 -0.414 -2.720", "H 3.137 -1.784 -1.027", "H 2.212 -2.808 -3.017", "H -0.597 0.218 -3.339", "H 0.636 2.157 -2.682", "H -1.744 2.110 -2.434", "H 1.587 2.323 1.499", "H 0.160 2.695 1.896", "H -1.907 1.586 1.695", "H -1.022 1.578 0.400", "H 2.365 0.372 0.652", "H 1.188 0.956 -0.187"], "the products' complex": ["Si 0.124 0.236 3.113", "O -0.243 -0.523 1.707", "Si -0.519 0.206 0.090", "Si -2.693 -0.679 0.154", "O -0.201 1.734 0.720", "Si -0.120 3.246 0.088", "O 1.773 0.018 -2.953", "Si 0.899 0.915 -4.023", "F -0.820 0.915 -1.491", "O 2.317 -2.418 0.836", "O 0.776 -0.614 -0.597", "O -0.088 -3.215 1.912", "H -0.928 1.194 3.542", "H 1.427 0.950 3.071", "H 0.225 -0.817 4.159", "H -3.456 -0.082 1.292", "H -2.675 -2.150 0.410", "H -3.530 -0.475 -1.064", "H -1.412 3.674 -0.505", "H 0.946 3.363 -0.937", "H 0.206 4.164 1.209", "H 1.713 0.948 -5.266", "H 0.687 2.314 -3.575", "H -0.416 0.304 -4.345", "H 1.370 -0.203 -2.064", "H 2.725 -3.044 0.219", "H 1.540 -2.894 1.214", "H 1.318 -1.206 -0.025", "H -0.258 -2.240 1.838", "H -0.690 -3.621 1.270"]}, "run_times": ["search by a learned potential (OrbMol-v2) plus a model of solvation (30 atoms): 858 s on 32 vCPUs (AMD EPYC).", "convergence of saddles, with the descents to their ends, by B3LYP-D4 in C-PCM water, in PySCF, 2 runs (30 atoms): 725 to 1,132 s each on 16 vCPUs (AMD EPYC).", "relaxation of the lowest candidates by B3LYP-D4 in C-PCM water, in PySCF, 3 runs (30 atoms): 533 to 674 s each on 16 vCPUs (AMD EPYC).", "vibrations by B3LYP-D4 in C-PCM water, in PySCF, 5 runs (30 atoms): 733 to 1,058 s each on 32 vCPUs (AMD EPYC, Intel Xeon).", "search by a learned potential (OrbMol-v2) plus a model of solvation, 3 runs (10 to 20 atoms): 107 to 221 s each on 16 vCPUs (AMD EPYC, Intel Xeon).", "relaxation of the lowest candidates by B3LYP-D4 in C-PCM water, in PySCF, 2 runs (16 to 20 atoms): 257 to 324 s each on 8 vCPUs (AMD EPYC).", "vibrations by B3LYP-D4 in C-PCM water, in PySCF, 2 runs (16 to 20 atoms): 166 to 345 s each on 16 vCPUs (AMD EPYC).", "relaxation of the lowest candidates by B3LYP-D4 in C-PCM water, in PySCF, 3 runs (2 to 10 atoms): 12 to 149 s each on 4 vCPUs (AMD EPYC, Intel Xeon).", "vibrations by B3LYP-D4 in C-PCM water, in PySCF, 3 runs (2 to 10 atoms): 7 to 75 s each on 4 vCPUs (AMD EPYC, Intel Xeon).", "search by a learned potential (OrbMol-v2) plus a model of solvation, 2 runs (2 to 6 atoms): 11 to 18 s each on 4 vCPUs (AMD EPYC).", "def2-TZVPD single points in PySCF, in four functionals in SMD water, and in ωB97M-V also in C-PCM and a vacuum, 5 runs (30 atoms): 564 to 1,010 s each on 8 vCPUs (AMD EPYC, Intel Xeon).", "def2-TZVPD single points in PySCF, in four functionals in SMD water, and in ωB97M-V also in C-PCM and a vacuum, 5 runs (2 to 20 atoms): 11 to 338 s each on 4 vCPUs (AMD EPYC, Intel Xeon)."]}